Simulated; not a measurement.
{"formula": "Ca3Rh2Ga4", "space_group": "C2/m", "property": "optical response and colour of a metal", "method": {"name": "r²SCAN", "program": "dft", "known_error": "In our tests on 21 metals, its reflectance near 633 nm missed the measured one by 4 percentage points in the median, but by 19 to 28 in copper, TiN and AuAl₂, and in an earlier test by 38 in VN."}, "notes": ["The spectrum is that of independent particles, without local fields or spin–orbit coupling. The free electrons' damping isn't calculated, but taken as 0.1 eV. The transitions between bands are smeared by 0.1 eV, and their lifetimes, which would smooth peaks and dips, are left out.", "A reflectance is a flat surface's at normal incidence, and the colour is that of its mirror reflection in daylight. They and ε are means over polarisations. The film is free-standing and has that mean ε, and the sunlight is AM1.5G. The sphere is far smaller than the wavelength, and a value for a range is a mean over photon energy.", "The lowest plasmon is taken as the first energy at which ε₁ rises through zero with an ε₂ under 2, or under 5 if that zero is sharp. The strongest peak of energy loss can lie far higher. Over 8 eV ε₁ often grazes zero, so the plasmon can be many eV wide, and another zero could have counted. Its energy hasn't been tested against measurement."], "values": {"unscreened_plasma_energy_of_free_electrons_eV": 3.39, "least_unscreened_plasma_energy_over_polarisations_eV": 1.9, "polarisation_of_plasmon_and_onset": "in the direction in which the crystal conducts best", "lowest_plasmon_eV": 13.49, "interband_onset_eV": null, "reflectance_percent": {"450 nm": 50, "550 nm": 52, "633 nm": 53, "650 nm": 53}, "permittivity_at_633_nm": {"ε1": -2.6, "ε2": 13}, "interband_ε2": {"0.5 eV": 82, "0.75 eV": 50, "1 eV": 31, "1.25 eV": 21, "1.5 eV": 14, "2 eV": 13, "3 eV": 8.0, "5 eV": 5.2}, "plasmonic_quality_−ε1/ε2_at_633_nm": 0.2, "colour_CIELAB": {"L*": 77, "a*": -1, "b*": 2, "C*": 3}, "sunlight_absorbed_by_an_opaque_piece_percent": 42, "daylight_through_a_10_nm_film_percent": 34, "width_of_hyperbolic_range_eV": 0.0, "absorption_of_a_small_sphere_in_water_um2_per_um3": {"400 to 700 nm": 23, "700 to 1350 nm": 6.8}, "mean_interband_ε2_from_800_to_2500_nm": 36}, "structure": {"cell": {"a": 10.679, "b": 4.315, "c": 8.544, "beta": 106.55}, "sites": [["Ca", "2a", 0, 0, 0], ["Ca", "4i", 0.3844, 0, 0.6223], ["Rh", "4i", 0.3051, 0, 0.2289], ["Ga", "4i", 0.0994, 0, 0.642], ["Ga", "4i", 0.283, 0, 0.9291]], "relaxed_in": "r²SCAN", "starting_structure": "a calculated one from the Alexandria database"}, "ground_state": {"method": "r²SCAN", "program": "dft", "energy_above_hull_meV_per_atom": 61, "magnetic_order": "none"}, "notes_on_the_results": {"notes": ["The free electrons' plasma energy is 3.39 eV (4.4 along b, 3.4 at 30° from c and 1.9 at 13° from a). The plasmon is given for light polarised in the direction in which the crystal conducts best. That polarisation's ε₁ first rises through zero at 4.78 eV, but with an ε₂ of 4.7 that is too damped to count as a plasmon. With such a loss a zero counts only if its width is under a fifth of its energy, and this one's width is 2.77 eV. The lowest zero that is sharp, or has little loss, is the plasmon at 13.49 eV.", "For light polarised in the direction in which the crystal conducts best, the ε₂ of the transitions between bands is already over 1 at 0.3 eV, the lowest energy that is looked at, so no onset is given. A clear window, in which it stays under 1 just above the plasmon, is looked for only where the plasmon lies under 5 eV.", "At 633 nm, by axis, ε is −9.3 + 11i along b, −4.1 + 18i at 27° from c and 5.7 + 9.4i at 10° from a. Depending on the polarisation, the reflectance runs from 35 to 66%, a contrast of 31 points.", "The absorption of a small sphere of it in water has no strong, clear peak between 0.5 and 5 eV, but rises to 65 μm² per μm³ by 5 eV. The sphere's plasmon needs ε₁ near −3.5 and a small ε₂.", "From 1.29 eV to 6.85 eV, ε₁ is negative for one polarisation and positive for another. But to count as hyperbolic it has to be larger in size than ε₂ in both, and no such range is 0.05 eV wide. Within that stretch it comes nearest at 1.72 eV, where ε is −12 + 13i along b and 5.2 + 8.2i at 12° from a."]}, "run_times": {"this_property": ["r²SCAN single point with independent-particle optics (9 atoms, 384 k-points, 139 bands, k·p interpolation between the k-points): 42 s on 16 vCPUs (AMD EPYC)."]}}